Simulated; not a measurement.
{"molecule": "C2F6", "what": "The cross section and rate for the ionisation of hexafluoroethane by electrons, with its polarisability, in the gas", "formula": "C2F6", "smiles": "FC(F)(F)C(F)(F)F", "about": "Each species is calculated as one molecule in vacuum, in its lowest form found. Molecules are chosen to fill series, and some have never been made.", "series": ["The ions of straight perfluoroalkanes, in the gas", "The ions of fluoroethanes, in the gas", "The ions of the trifluoromethyl compounds CF3X, in the gas", "The ions of the pentafluoroethyl compounds C2F5X, in the gas", "The ions of the ethanes XCF2CF2X, in the gas"], "method": {"structure": "The lowest form found of the neutral, a singlet, from starts that the learned potential OrbMol-v2 proposed. It was relaxed in ωB97X-D3(BJ), in PySCF.", "cross_section": "The binary-encounter-Bethe (BEB) model of Kim and Rudd (Phys. Rev. A 50, 3954), a formula with no fitted constant, on the binding and kinetic energies of Hartree–Fock orbitals from PySCF 2.15.1. Those are in def2-TZVP. The level with the largest share (99%) of the orbital that ωB97X-D3(BJ)'s ion lacks is moved to ωB97M-V's vertical ionisation energy, as is any that lies above that, and the others keep Hartree–Fock's energies, which are often too deep. The rates depend strongly on those levels, so they're rougher than the peak. It's the total over all the ions that a collision gives, but leaves out excitation followed by autoionisation. Orbitals of like energies are listed together.", "on_G₀W₀'s_levels": "The same sum, on ωB97X-D3(BJ)'s orbitals in that basis, with their binding energies from PySCF's G₀W₀ (density-fitted, by analytic continuation), and with no level moved. Each estimates a band of the photoelectron spectrum, without spin–orbit coupling, though beyond about 20 eV a real band often breaks up into satellites. Levels that DFT puts deeper than 40 eV only keep DFT's energies, and are marked so. A level's make-up is Löwdin's, in the free atoms' orbitals.", "dipole_and_polarisability": "ωB97M-V without its VV10 term, in PySCF, with all electrons in x2c-TZVPPall and diffuse functions. The polarisability is the electronic part alone, from the dipole in small static fields."}, "checks_against_measurements": ["On 13 measured peak cross sections of main-group molecules (etchants, CO2 and halides of Si, Ga, Ge and Sn), BEB on Hartree–Fock's levels is off by a mean of 1.54 Å² (20.6%), and it misses the limits that were set beforehand (20% in values, 50% in their differences, and 85% of those with the right sign). Its mean signed error is -9.8%, and its largest is 3.71 Å². Its differences between related molecules are 38% off, and 10 of the 11 that are clearly not zero have the right sign. On those 13, BEB on G₀W₀'s levels is off by 22.7%, and misses the limits too. On 7 more (alcohols, oxides of nitrogen and C2H2), which are too few to judge, the two are off by 12.5% and 20.6%, or 16.1% and 19.5% with a rough value for SiMe4.", "The rates, and the cross sections away from the peak, aren't checked.", "On 240 measured photoelectron bands up to 20 eV, of 50 small closed-shell molecules with no metal (matched in order), G₀W₀ is off by a mean of 0.24 eV (1.6%) and at most 1.0 eV, which passes the limit of 3% that was set beforehand. On 58 measured first bands of closed shells, many with heavy atoms, G₀W₀ is off by a mean of 0.15 eV (1.3%) and at most 0.5 eV, which passes the limit of 3% that was set beforehand. Radicals' aren't checked.", "On 16 measured polarisabilities (of hydrides, halides, three metallocenes and OsO4), ωB97M-V is off by a mean of 0.31 Å³ (3.6%), which passes the limit of 6% that was set beforehand, as do its trends. Its mean signed error is -2.2%, and its largest is 0.93 Å³. Its differences between related molecules are 11% off, and 23 of the 23 that are clearly not zero have the right sign."], "doubts": ["Some of these results are doubtful; see the notes after them."], "vertical_ionisation_energy_eV": {"ωB97M-V": 14.09, "PBE0-D3(BJ)": 13.86, "r²SCAN-D4": 13.37, "B2GP-PLYP-D3(BJ)": 14.26, "CCSD(T)": 14.52}, "Hartree–Fock_orbitals_[binding_eV,kinetic_eV,electrons]": [[16.2, 81.5, 2, "moved to the ionisation energy"], [18.8, 94.4, 8], [19.3, 89.5, 4], [20.3, 85.8, 8], [20.8, 83.7, 2], [23.1, 77.5, 4], [23.9, 74.8, 4], [24.7, 66.3, 2], [26.5, 83.1, 2], [29.7, 69.2, 2], [45.6, 105.0, 8], [48.2, 91.2, 4], [314.4, 436.4, 4], [717.7, 1013.4, 12]], "BEB_cross_section_Å²": {"15 eV": 0.0285, "20 eV": 0.283, "30 eV": 2.37, "50 eV": 5.43, "70 eV": 6.96, "100 eV": 7.87, "200 eV": 7.66, "500 eV": 5.28, "1000 eV": 3.42}, "its_peak": {"eV": 130, "Å²": 8.06}, "BEB_rate_coefficient_for_Maxwellian_electrons_m³_per_s": {"kT = 2 eV": {"value": 7e-18, "with_the_methods'_highest_and_lowest_ionisation_energies": [5.9e-18, 9.6e-18]}, "kT = 3 eV": {"value": 1.4e-16, "with_the_methods'_highest_and_lowest_ionisation_energies": [1.3e-16, 1.7e-16]}, "kT = 5 eV": {"value": 2.2e-15, "with_the_methods'_highest_and_lowest_ionisation_energies": [2.1e-15, 2.3e-15]}, "kT = 10 eV": {"value": 2.3e-14, "with_the_methods'_highest_and_lowest_ionisation_energies": [2.3e-14, 2.4e-14]}}, "on_G₀W₀'s_levels": {"G₀W₀_levels_[binding_eV,kinetic_eV,electrons,make-up]": [[14.6, 85.5, 2, "75% F 2p"], [16.2, 96.8, 4, "100% F 2p"], [16.5, 95.9, 4, "100% F 2p"], [17.2, 89.8, 4, "98% F 2p"], [17.9, 86.1, 8, "99% F 2p"], [18.4, 83.2, 2, "92% F 2p"], [21.0, 79.7, 4, "78% F 2p"], [21.8, 76.6, 4, "71% F 2p"], [22.3, 66.0, 2, "60% F 2p, 32% C 2p"], [23.9, 86.9, 2, "65% F 2p, 20% F 2s"], [26.5, 71.0, 2, "29% F 2p, 24% C 2p"], [39.5, 105.3, 8, "81% F 2s"], [40.5, 89.5, 4, "68% F 2s, 21% C 2s", "DFT's"], [287.5, 435.9, 4, "100% C 1s", "DFT's"], [675.7, 1012.8, 12, "100% F 1s", "DFT's"]], "BEB_cross_section_Å²": {"15 eV": 0.0108, "20 eV": 0.743, "30 eV": 3.47, "50 eV": 6.95, "70 eV": 8.58, "100 eV": 9.47, "200 eV": 8.98, "500 eV": 6.09, "1000 eV": 3.92}, "its_peak": {"eV": 122, "Å²": 9.59}, "BEB_rate_coefficient_for_Maxwellian_electrons_m³_per_s": {"kT = 2 eV": 1.2e-17, "kT = 3 eV": 2.5e-16, "kT = 5 eV": 3.5e-15, "kT = 10 eV": 3.3e-14}, "agreement": "Its first level, at 14.60 eV, is 4% above ωB97M-V's vertical ionisation energy. Its peak is 19% above that on Hartree–Fock's levels, and its rate at kT = 3 eV is 76% above theirs."}, "in_ωB97M-V": {"dipole_moment_D": 0.0, "mean_polarisability_Å³": 4.87}, "atoms_in_ωB97X-D3(BJ)_Å": "F 0.000 0.000 0.000; C -0.350 -0.054 -1.283; F 0.145 -1.166 -1.823; F 0.155 1.002 -1.918; C -1.898 -0.052 -1.408; F -2.404 -1.108 -0.773; F -2.393 1.060 -0.868; F -2.248 -0.106 -2.691", "notes_on_the_results": {"doubts": ["ωB97M-V is 0.43 eV from CCSD(T) for the vertical ionisation energy, so the main value is unsure."]}, "run_times": ["ωB97X-D3(BJ) relaxations of a neutral species, with its vibrations, and its single points in four functionals and with spin–orbit coupling, and its ions at that structure, its Hartree–Fock orbitals and its dipole in small fields, in PySCF (8 atoms): 420 s on 8 vCPUs (AMD EPYC).", "ωB97X-D3(BJ) single points of a neutral and its cation, with the neutral's Hartree–Fock orbitals and G0W0 levels, in PySCF (8 atoms): 51 s on 4 vCPUs (AMD EPYC)."]}